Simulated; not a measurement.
{"formula": "Rh3IrPt2", "space_group": "P4/mmm", "property": "electric field gradients and quadrupole couplings", "method": {"name": "r²SCAN", "program": "dft", "known_error": "In our tests on 74 crystals, none a known magnet or with a U, 83 quadrupole couplings lay typically 10% from the measured ones, but small ones can be far off, and in four salts with nearly degenerate d orbitals Fe's Mössbauer splittings were mostly 1.6 to 3 times too large."}, "notes": ["Spin–orbit coupling is left out, which can move the gradients at and beside Ir and Pt. In our tests it moved some heavy elements' by next to nothing, and Bi's in Bi₂Se₃ by over half.", "The gradients are those of the magnetic state, whose order, uneven filling of the orbitals or slight distortion can give a site a gradient or an asymmetry that the structure's symmetry forbids.", "The remaining notes are on the crystal's structure and ground state.", "The magnetic orders were compared without spin–orbit coupling, which is strong on Rh, and can change which is lowest.", "r²SCAN can give a metal moments that are too large, or that the real one lacks, and can choose the wrong order."], "caution": "Some of these results are doubtful; see the notes after them.", "structure": {"cell": {"a": 2.719, "c": 11.647}, "sites": [["Rh", "1a", 0, 0, 0], ["Rh", "2g", 0, 0, 0.3404], ["Ir", "1d", 0.5, 0.5, 0.5], ["Pt", "2h", 0.5, 0.5, 0.1686]], "relaxed_in": "r²SCAN", "starting_structure": "a calculated one from the Alexandria database"}, "values": {"sites": null}, "ground_state": {"method": "r²SCAN", "program": "dft", "energy_above_hull_meV_per_atom": 7, "magnetic_order": "antiferromagnetic", "kind_of_order_is_decided_in_this_method": false}, "notes_on_the_results": {"notes": ["The gradients are for atoms at rest. Vzz is the tensor's principal value of largest size, in 10²¹ V/m², and η its asymmetry. C_Q is the size of eQVzz/h, for ¹⁹¹Ir, which has spin 3/2 and Q = +816 mb (Stone, IAEA, INDC(NDS)-0833, 2021). A site's number counts its element's sites in the structure's order. None is given as a value, since a gradient at Ir didn't settle.", "The gradient at Ir didn't settle, since its Vzz of about −0.77 changes by 0.23 on a coarser mesh of k-points.", "Vzz at other sites: Rh1 −0.79, Rh2 −0.32, Pt +2.02. Vzz at Rh2 is unsure, since it changes much with the k-points.", "At another element's site that isn't called unsure, a coarser mesh of k-points may change the gradient by up to a quarter, or by 0.04 × 10²¹ V/m² where it is small.", "The remaining notes are on the crystal's structure and ground state.", "The magnetic order is undecided, since the lowest states are too close to rank with confidence."]}, "run_times": {"this_property": ["r²SCAN single point with electric field gradients, 2 runs (12 atoms, spin-polarised, 800 eV cutoff): 49 s (676 k-points) and 96 s (1,156 k-points) on 16 vCPUs (AMD EPYC)."]}}